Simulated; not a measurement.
{"formula": "Ag15Al4Sn", "space_group": "P4/mmm", "property": "orbital make-up of the electronic states", "method": {"name": "r²SCAN, with Löwdin's projections of the states", "program": "our DFT code", "known_error": "In our tests on 61 crystals, our DFT code and VASP agreed within 0.05 eV on a centre and 1 point on a share nine times in ten, but another choice of orbitals often changes a share by 10 to 60% of itself, and typically moves a centre by 0.1 eV, or by 0.3 for an early metal's d and 0.7 for a metal's p."}, "notes": ["Our DFT code projects the states on free atoms' orbitals, made orthogonal by Löwdin's method, and our own script averages over energy, so counts and shares are approximate.", "A shell's centre is the mean energy of the middle 80% of its filled states, over all its element's atoms, and its marks are the means around their 10% and 90% points. Its count includes its share of the bonds, so a formally empty shell has one too.", "Energies are from the Fermi level, and states are counted down to −12 eV, or −17 for Al 3p, Sn 5s and Sn 5p. A shell may have gaps between its marks, so its centre is a mean and needn't be a level. Weight in a distant band can pull a mark far out, and the centre too.", "Densities of states are of both spins, and are converged to about 5%, except beside narrow peaks and in dips. Those at the Fermi level are averaged over about 0.1 eV, so beside a steep edge they take in its tail.", "The rest of the states lies in shells that aren't named, such as most elements' outer s, or in no orbital, as between the atoms. Most metals' empty p shells aren't projected on, so their neighbours' counts and shares take in part of that weight.", "These states are calculated without spin–orbit coupling, which would split Sn 5p.", "The remaining notes are on the crystal's structure and ground state.", "r²SCAN puts grey tin, the reference for Sn, about 0.1 eV per atom too far below white tin, the metal (against the real difference in Mehl et al., arXiv:2010.07168). So a metal's formation energy can be about 0.1 eV too high for each Sn atom, as our fit to measured intermetallics also finds, with a wide scatter. That changes its energy above the hull only where elemental Sn is a competing phase."], "structure": {"cell": {"a": 4.112, "c": 20.241}, "sites": [["Ag", "1a", 0, 0, 0], ["Ag", "2e", 0, 0.5, 0.5], ["Ag", "2g", 0, 0, 0.2068], ["Ag", "2g", 0, 0, 0.4022], ["Ag", "4i", 0, 0.5, 0.1091], ["Ag", "4i", 0, 0.5, 0.3047], ["Al", "2h", 0.5, 0.5, 0.206], ["Al", "2h", 0.5, 0.5, 0.4025], ["Sn", "1c", 0.5, 0.5, 0]], "relaxed_in": "r²SCAN", "starting_structure": "a calculated one from the Alexandria database"}, "values": {"filled_shells": {"Ag 4d": {"electrons_per_atom": 9.8, "centre_eV": -5.23, "lower_mark_eV": -6.5, "upper_mark_eV": -3.9}, "Al 3p": {"electrons_per_atom": 2.6, "centre_eV": -3.49, "lower_mark_eV": -6.8, "upper_mark_eV": -0.4}, "Sn 5s": {"electrons_per_atom": 1.7, "centre_eV": -7.41, "lower_mark_eV": -9.6, "upper_mark_eV": -1.9}, "Sn 5p": {"electrons_per_atom": 3.1, "centre_eV": -3.31, "lower_mark_eV": -6.5, "upper_mark_eV": -0.5}}, "states_at_the_fermi_level_per_eV_per_atom": 0.29, "mean_states_per_eV_per_atom_in_ranges_from_the_fermi_level": {"−1.5 to 0 eV": 0.31, "−0.3 to 0 eV": 0.3, "0 to 0.3 eV": 0.27, "0 to 1.5 eV": 0.26}, "shares_at_the_fermi_level_percent": {"Al 3p": 39, "Ag 4d": 13, "Sn 5p": 11, "Sn 5s": 2, "the rest": 35}, "states_at_the_fermi_level_per_eV_per_atom_of_its_element": {"Ag 4d": 0.051, "Al 3p": 0.56, "Sn 5s": 0.1, "Sn 5p": 0.61}}, "ground_state": {"method": "r²SCAN", "program": "our DFT code", "energy_above_hull_meV_per_atom": 56, "magnetic_order": "none"}, "notes_on_the_results": {"notes": ["Within 1.5 eV of the Fermi level the density of states, per eV and atom and averaged over about 0.1 eV, is highest (0.35) at −1.45 eV. Within 1.5 eV of the Fermi level it is lowest (0.23) at +1.15 eV."]}, "run_times": {"this_property": ["Our DFT code, r²SCAN single point with density of states (20 atoms, 243 k-points, 1,024-point k-mesh for the density of states): 75 s on 16 vCPUs (Intel Xeon)."]}}